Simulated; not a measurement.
{"formula": "Tl2U2TiS6", "space_group": "C2/m", "property": "band gap", "method": {"name": "HSE06, without phonons or spin–orbit coupling", "program": "dft", "known_error": "We have no test on such magnets, and in our tests on four magnetic dioxides of actinides HSE06 missed the measured gap by 0.3 eV on average."}, "notes": ["The least direct gap is taken within one spin.", "Spin–orbit coupling, which is left out, may narrow or close this gap.", "In our tests on 202 insulators with thallium, it took 0.15 eV off the gap in the median, and up to 1.0.", "HSE06 can hold up moments and open a false gap in a compound that is really a metal, as many with one d electron or a mixed valence are.", "HSE06 with spin–orbit coupling isn't set up here for magnets.", "Coordinates of k are in the reciprocal axes of the conventional cell.", "The remaining notes are on the crystal's structure and ground state.", "A partly filled 5f shell has several states in r²SCAN, and a calculation can end in one that is up to 0.1 eV per atom above the lowest, with another gap and another ranking of the magnetic orders.", "The ground state's moments on uranium are the spins alone, without the orbital moments that spin–orbit coupling brings. The real moments on uranium, and their order, may be quite different, or they may vanish.", "r²SCAN puts the filled 5f levels of uranium too high and the empty ones too low, which can close a gap, and then makes its magnetic order unreliable.", "Without a U, r²SCAN+rVV10 can turn an insulating sulfide or selenide with moments into a metal, as r²SCAN did GaV₄S₈ in our tests, though most such metals had no gap in HSE06 either.", "r²SCAN+rVV10 can give a metal moments that are too large, or that the real one lacks, and can choose the wrong order."], "caution": "The crystal's structure or ground state is in some doubt; see the notes after the results.", "structure": {"cell": {"a": 6.765, "b": 11.455, "c": 7.824, "beta": 106.85}, "sites": [["Tl", "4g", 0, 0.1705, 0], ["U", "4h", 0, 0.3327, 0.5], ["Ti", "2c", 0, 0, 0.5], ["S", "4i", 0.2438, 0, 0.306], ["S", "8j", 0.2245, 0.1558, 0.6952]], "relaxed_in": "r²SCAN+rVV10", "starting_structure": "a calculated one from the Alexandria database"}, "values": {"band_gap_eV": 0.66, "gap_type": "indirect", "valence_top_at": "zone-boundary point k = (0, 1, 0.5)", "conduction_bottom_at": "zone-boundary point k = (0.5, 0.5, −0.5)", "least_direct_gap_eV": 0.83, "least_direct_gap_at": "zone-boundary point k = (0.5, 0.5, −0.5)", "band_gap_with_spin_orbit_eV": null}, "ground_state": {"method": "r²SCAN+rVV10", "program": "dft", "energy_above_hull_meV_per_atom": 75, "band_gap_eV": 0.0, "band_gap_with_spin_orbit_eV": 0.0, "magnetic_order": "ferromagnetic", "kind_of_order_is_decided_in_this_method": false}, "notes_on_the_results": {"notes": ["Both edges belong to the majority spin.", "The structure was relaxed as a metal's, since r²SCAN+rVV10 leaves it no gap.", "The remaining notes are on the crystal's structure and ground state.", "The magnetic order is undecided, since the lowest states are too close to rank with confidence."]}, "run_times": {"this_property": ["HSE06 single point with band energies, 3 runs (11 atoms, 48 k-points, spin-polarised): from 16 min (bands at 8 k-points) to 45 min (bands at 10 k-points) on 16 vCPUs (Intel Xeon), summing to 85 min.", "PBEsol+U single point, 2 runs (11 atoms, 12 k-points, spin-polarised): 29 to 54 s each on 4 vCPUs (Intel Xeon).", "PBEsol+U search for the lowest filling of the orbitals (11 atoms, 12 k-points, spin-polarised, light settings): 6.5 min on 4 vCPUs (Intel Xeon).", "Together these used 23 vCPU-hours."]}}